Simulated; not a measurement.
{"material": "Mg₂La on AlGaSb₂(110)", "family": "metallic compounds on III–V and II–VI semiconductors", "design": {"semiconductor": "AlGaSb2", "face": "(110)", "contact": "Mg2La"}, "name": "Mg₂La on AlGaSb₂(110)", "semiconductor": "AlGaSb2", "semiconductor_face": "(110)", "contact": "Mg2La", "contact_structure": "relaxed from COD 2206344", "contact_space_group": "Fd-3m", "spin": "none, so any magnetic order is left out", "terminating_element": null, "segregated_element": null, "method": "Periodic cells of alternating semiconductor and contact, each with two interfaces and its own orientation of the contact, which takes the strain. The learned potential PET-MAD chose each cell's endings and arrangement. Our DFT code then relaxed all but the semiconductor's middle in r²SCAN (PAW, 480 eV). A barrier joins r²SCAN's Fermi level to the bulk's HSE06 band edges through the electrostatic potential in that middle, with spin–orbit coupling in the valence edge. It and the interface energy are means of the cell's two interfaces. The interface energy is against the bulk semiconductor and the strained contact, whose strain energy is the learned potential's, at the chemical potentials given, which are in the middle of any range that is left free, and against the pure element for any added atoms. That with no reservoir has each cell at the potentials that favour it least, of those that the two crystals allow with the difference between the two mixed elements held as given. A relaxation has settled once its forces are under 0.12 eV/Å and the next step promises under 0.03 eV, or once they are under 0.35 eV/Å and two steps have gained under 0.03 eV.", "check_against_measurements": {"summary": "This method failed its comparison with measurements on such contacts. Against 47 published barriers of cleanly laid contacts on III–V crystals, nearly all pure metals and two on an antimony-covered face, it was 0.30 eV off (root mean square), and 0.19 eV too low on average. The difference between two contacts on one crystal was 0.22 eV off, which is worse than the 0.17 eV of predicting none, though the difference between two semiconductors under one metal did beat that. These compounds, the ordered alloys and interface energies are unchecked. So these values are this method's, and aren't known to be a real contact's.", "properties": {}}, "notes": ["every interface is clean and at 0 K; the search lets the outer 3 to 4 Å of each crystal mix, which for a reactive metal can take up most or all of the contact, as that may be only 11 Å thick", "the search is short and can miss the lowest arrangement, and the barriers have no image lowering or band bending", "the k-mesh is shifted to leave out the zone's centre, so states at a band's very edge aren't sampled; a negative barrier means that the Fermi level lies in the band, and its size is rough", "VASP supplied the band edges' small steps from the k-mesh to the true extrema, and the spin–orbit shift", "the two mixed elements' chemical potentials differ as the energies of formation of AlSb and GaSb do, or as nearly as the contact allows", "AlGaSb₂ is an ordered crystal, which stands for the alloy with equal parts", "a parent compound's calculated gap is 0.2 to 0.4 eV too narrow, so this crystal's is probably narrower than the real alloy's"], "caution": "Some of these results are doubtful; see the notes after them.", "electron_barrier_eV": 0.25, "hole_barrier_eV": 0.6, "hse06_band_gap_eV": 0.85, "interface_energy_J_per_m2": -0.94, "interface_energy_with_no_reservoir_J_per_m2": -0.74, "values_are": "means over the cells", "cells_without_a_result": 0, "barrier_standard_error_eV": 0.14, "barrier_standard_error_is": "from these cells' scatter", "chemical_potentials_against_the_elements_eV": {"Al": -0.3, "Ga": -0.23, "Sb": -0.23, "Mg": -0.12, "La": -0.23}, "cells": [{"contact_face": "(110)", "contact_strains_percent": [-0.9, -1.1], "area_angstrom2": 53.6, "formula": "Al10Ga11La12Mg17Sb24", "electron_barrier_eV": 0.39, "hole_barrier_eV": 0.46, "interface_energy_J_per_m2": -1.08, "rough_electron_barriers_at_the_semiconductors_upper_and_lower_faces_from_the_field_in_its_middle_eV": [0.3, 0.47], "depth_of_the_deepest_atom_whose_bonding_differs_from_the_bulks_angstrom": 4.2, "k_mesh": [4, 4, 1], "largest_force_eV_per_angstrom": 0.109, "relaxation_settled": true, "thickest_mixed_layer_angstrom": 4.6, "contact_atoms": 29, "contact_atoms_over_3.6_angstrom_from_the_semiconductors": 10, "structure_from_the_learned_potential": {"lattice_angstrom": [[0.0, 6.152, 0.0], [-8.716, 0.0, 0.0], [1.396, -0.9, 39.133]], "species": ["La", "La", "Mg", "Mg", "Mg", "Mg", "Sb", "Mg", "La", "La", "Ga", "Sb", "Al", "La", "Sb", "Sb", "Al", "Sb", "Ga", "Sb", "Ga", "Sb", "Al", "Sb", "Al", "Ga", "Sb", "Ga", "Sb", "Sb", "Al", "Sb", "Al", "Ga", "Sb", "Ga", "Sb", "Sb", "Al", "Sb", "Al", "Ga", "Sb", "Ga", "Sb", "Al", "Sb", "Al", "Sb", "Mg", "Sb", "Sb", "Ga", "La", "La", "Ga", "Mg", "La", "Sb", "Sb", "Mg", "Mg", "La", "La", "Mg", "Mg", "Mg", "Mg", "Mg", "La", "Mg", "La", "Mg", "Mg"], "cartesian_positions_angstrom": [[-6.905, 2.531, -16.59], [-0.356, 5.61, -16.506], [-3.599, 4.07, -16.511], [-3.598, 1.003, -16.446], [-5.71, 5.522, -15.008], [-1.432, 2.624, -15.01], [-7.924, 0.966, -13.896], [-7.974, 4.083, -13.372], [-4.994, 2.621, -13.18], [-2.434, 5.606, -12.892], [-5.609, 5.92, -12.3], [-1.966, 2.484, -12.154], [-6.602, 4.134, -10.826], [-8.055, 1.396, -10.608], [-4.221, 4.982, -9.957], [-0.272, 4.705, -9.766], [-2.419, 3.119, -9.604], [-6.488, 1.737, -7.762], [-4.444, 0.068, -7.577], [-2.148, 1.454, -7.569], [-8.549, 0.041, -7.541], [-4.358, 4.62, -5.448], [-6.537, 3.076, -5.448], [0.0, 4.62, -5.448], [-2.179, 3.076, -5.448], [-4.358, 0.0, -3.269], [-6.537, 1.532, -3.269], [0.0, 0.0, -3.269], [-2.179, 1.532, -3.269], [-4.358, 4.62, -1.09], [-6.537, 3.076, -1.09], [0.0, 4.62, -1.09], [-2.179, 3.076, -1.09], [-4.358, 0.0, 1.09], [-6.537, 1.532, 1.09], [0.0, 0.0, 1.09], [-2.179, 1.532, 1.09], [-4.358, 4.62, 3.269], [-6.537, 3.076, 3.269], [0.0, 4.62, 3.269], [-2.179, 3.076, 3.269], [-4.358, 0.0, 5.448], [-6.537, 1.532, 5.448], [0.0, 0.0, 5.448], [-2.179, 1.532, 5.448], [-6.581, 3.303, 7.317], [-4.344, 4.698, 7.7], [-2.162, 3.04, 7.732], [-0.041, 4.758, 7.751], [-6.582, 5.815, 9.424], [-6.594, 2.537, 9.835], [-2.052, 1.571, 10.079], [-4.701, 1.086, 10.987], [-4.059, 4.237, 11.06], [-8.724, 4.204, 11.476], [-8.354, 1.14, 11.603], [-6.201, 6.205, 13.142], [-2.859, 1.446, 13.315], [-6.113, 3.188, 13.502], [-1.778, 4.532, 14.008], [-8.431, 1.697, 14.494], [-4.41, 4.816, 15.031], [-7.721, 4.769, 16.105], [-5.498, 1.635, 16.405], [-2.184, 0.112, 16.518], [-2.223, 3.11, 16.531], [-8.674, 1.66, 17.801], [-4.403, 4.7, 17.981], [-6.596, 0.088, 19.444], [-3.246, 1.631, 19.489], [-6.59, 3.181, 19.482], [-1.117, 4.71, 19.517], [-4.378, 4.718, 21.048], [-8.768, 1.622, 21.024]]}, "structure_relaxed_in_r2scan": {"lattice_angstrom": [[0.0, 6.152, 0.0], [-8.716, 0.0, 0.0], [1.394, -0.878, 39.238]], "species": ["La", "La", "Mg", "Mg", "Mg", "Mg", "Sb", "Mg", "La", "La", "Ga", "Sb", "Al", "La", "Sb", "Sb", "Al", "Sb", "Ga", "Sb", "Ga", "Sb", "Al", "Sb", "Al", "Ga", "Sb", "Ga", "Sb", "Sb", "Al", "Sb", "Al", "Ga", "Sb", "Ga", "Sb", "Sb", "Al", "Sb", "Al", "Ga", "Sb", "Ga", "Sb", "Al", "Sb", "Al", "Sb", "Mg", "Sb", "Sb", "Ga", "La", "La", "Ga", "Mg", "La", "Sb", "Sb", "Mg", "Mg", "La", "La", "Mg", "Mg", "Mg", "Mg", "Mg", "La", "Mg", "La", "Mg", "Mg"], "cartesian_positions_angstrom": [[-6.916, 2.514, -16.616], [-0.36, 5.598, -16.543], [-3.606, 4.08, -16.499], [-3.597, 0.994, -16.512], [-5.726, 5.549, -15.002], [-1.439, 2.614, -15.013], [-7.976, 0.927, -13.9], [-7.989, 4.07, -13.366], [-4.97, 2.618, -13.352], [-2.431, 5.629, -12.84], [-5.605, 6.054, -12.207], [-1.99, 2.498, -12.146], [-6.56, 4.124, -10.893], [-8.016, 1.381, -10.627], [-4.206, 4.984, -9.934], [-0.224, 4.687, -9.771], [-2.377, 3.135, -9.592], [-6.499, 1.739, -7.749], [-4.455, 0.075, -7.58], [-2.162, 1.454, -7.562], [-8.566, 0.042, -7.538], [-4.358, 4.62, -5.448], [-6.537, 3.076, -5.448], [0.0, 4.62, -5.448], [-2.179, 3.076, -5.448], [-4.358, 0.0, -3.269], [-6.537, 1.532, -3.269], [0.0, 0.0, -3.269], [-2.179, 1.532, -3.269], [-4.358, 4.62, -1.09], [-6.537, 3.076, -1.09], [0.0, 4.62, -1.09], [-2.179, 3.076, -1.09], [-4.358, 0.0, 1.09], [-6.537, 1.532, 1.09], [0.0, 0.0, 1.09], [-2.179, 1.532, 1.09], [-4.358, 4.62, 3.269], [-6.537, 3.076, 3.269], [0.0, 4.62, 3.269], [-2.179, 3.076, 3.269], [-4.358, 0.0, 5.448], [-6.537, 1.532, 5.448], [0.0, 0.0, 5.448], [-2.179, 1.532, 5.448], [-6.568, 3.287, 7.332], [-4.324, 4.674, 7.672], [-2.148, 2.995, 7.732], [-0.033, 4.758, 7.729], [-6.566, 5.844, 9.4], [-6.573, 2.554, 9.847], [-2.045, 1.585, 10.132], [-4.715, 1.072, 10.974], [-4.054, 4.267, 11.074], [-8.769, 4.197, 11.44], [-8.32, 1.134, 11.597], [-6.211, 6.236, 13.189], [-2.979, 1.538, 13.369], [-6.116, 3.199, 13.516], [-1.727, 4.618, 14.048], [-8.442, 1.692, 14.477], [-4.414, 4.831, 15.029], [-7.777, 4.801, 16.151], [-5.441, 1.656, 16.398], [-2.198, 0.136, 16.499], [-2.21, 3.129, 16.5], [-8.689, 1.67, 17.862], [-4.419, 4.714, 18.003], [-6.592, 0.105, 19.469], [-3.198, 1.636, 19.519], [-6.591, 3.186, 19.52], [-1.168, 4.706, 19.535], [-4.377, 4.732, 21.092], [-8.732, 1.637, 21.094]]}}, {"contact_face": "(100)", "contact_strains_percent": [5.1, -1.1], "area_angstrom2": 80.4, "formula": "Al18Ga16La17Mg24Sb36", "electron_barrier_eV": 0.11, "hole_barrier_eV": 0.74, "interface_energy_J_per_m2": -0.79, "k_mesh": [4, 2, 1], "largest_force_eV_per_angstrom": 0.091, "relaxation_settled": true, "thickest_mixed_layer_angstrom": 3.0, "contact_atoms": 41, "contact_atoms_over_3.6_angstrom_from_the_semiconductors": 17, "structure_from_the_learned_potential": {"lattice_angstrom": [[0.0, 6.152, 0.0], [-13.075, 0.0, 0.0], [5.441, -1.536, 39.49]], "species": ["Mg", "Mg", "Mg", "Mg", "La", "La", "Ga", "Mg", "Mg", "Sb", "Mg", "La", "Mg", "Sb", "Sb", "La", "La", "Al", "Sb", "Sb", "Al", "Sb", "Al", "Sb", "Ga", "Sb", "Sb", "Ga", "Ga", "Sb", "Al", "Sb", "Al", "Sb", "Al", "Ga", "Sb", "Ga", "Sb", "Ga", "Sb", "Sb", "Al", "Sb", "Al", "Sb", "Al", "Ga", "Sb", "Ga", "Sb", "Ga", "Sb", "Sb", "Al", "Sb", "Al", "Sb", "Al", "Ga", "Sb", "Ga", "Sb", "Ga", "Sb", "Al", "Sb", "Al", "Al", "Sb", "Sb", "Sb", "Ga", "Sb", "Ga", "Sb", "Ga", "La", "La", "Al", "La", "Sb", "Al", "La", "Al", "Sb", "Sb", "Mg", "Mg", "Mg", "Mg", "La", "La", "Mg", "Mg", "Mg", "Mg", "La", "La", "Mg", "Mg", "Mg", "Mg", "La", "La", "Mg", "Mg", "Mg", "Mg", "La", "La"], "cartesian_positions_angstrom": [[-6.637, 4.937, -16.401], [-0.417, 4.988, -16.062], [-3.574, 4.875, -16.086], [-10.252, 4.94, -15.853], [-1.894, 1.904, -14.977], [-8.54, 1.932, -14.732], [-12.228, 3.325, -14.149], [-5.086, 0.414, -14.256], [-12.006, 0.469, -13.99], [-7.865, 4.997, -13.899], [-5.393, 3.319, -13.373], [-2.132, 4.834, -12.598], [-10.298, 4.605, -12.335], [-3.166, 1.716, -11.994], [-10.036, 1.564, -11.896], [-6.582, 0.298, -11.293], [-0.021, 1.487, -10.897], [-6.481, 3.2, -10.175], [-13.042, 4.565, -9.949], [-4.329, 4.828, -9.793], [-2.431, 3.108, -9.738], [-8.703, 4.724, -9.711], [-10.647, 3.042, -9.681], [-6.526, 1.674, -7.779], [-0.023, 6.028, -7.668], [-2.158, 1.498, -7.636], [-10.931, 1.455, -7.585], [-4.414, 0.075, -7.564], [-8.649, 0.08, -7.557], [-8.716, 4.62, -5.448], [-10.896, 3.076, -5.448], [-4.358, 4.62, -5.448], [-6.537, 3.076, -5.448], [0.0, 4.62, -5.448], [-2.179, 3.076, -5.448], [-8.716, 0.0, -3.269], [-10.896, 1.532, -3.269], [-4.358, 0.0, -3.269], [-6.537, 1.532, -3.269], [0.0, 0.0, -3.269], [-2.179, 1.532, -3.269], [-8.716, 4.62, -1.09], [-10.896, 3.076, -1.09], [-4.358, 4.62, -1.09], [-6.537, 3.076, -1.09], [0.0, 4.62, -1.09], [-2.179, 3.076, -1.09], [-8.716, 0.0, 1.09], [-10.896, 1.532, 1.09], [-4.358, 0.0, 1.09], [-6.537, 1.532, 1.09], [0.0, 0.0, 1.09], [-2.179, 1.532, 1.09], [-8.716, 4.62, 3.269], [-10.896, 3.076, 3.269], [-4.358, 4.62, 3.269], [-6.537, 3.076, 3.269], [0.0, 4.62, 3.269], [-2.179, 3.076, 3.269], [-8.716, 0.0, 5.448], [-10.896, 1.532, 5.448], [-4.358, 0.0, 5.448], [-6.537, 1.532, 5.448], [0.0, 0.0, 5.448], [-2.179, 1.532, 5.448], [-6.5, 3.209, 7.481], [-8.755, 4.597, 7.576], [-2.251, 3.141, 7.584], [-10.891, 2.953, 7.649], [0.001, 4.607, 7.685], [-4.369, 4.794, 7.808], [-6.764, 1.843, 9.712], [-0.029, 0.102, 9.869], [-10.681, 1.352, 9.857], [-8.302, 5.839, 9.906], [-2.12, 1.786, 9.942], [-4.598, 0.407, 10.167], [-10.958, 4.36, 10.763], [-2.496, 4.788, 11.079], [-7.702, 3.786, 11.542], [-12.656, 1.363, 12.728], [-5.12, 3.844, 12.765], [-3.218, 1.536, 12.765], [-6.414, 0.701, 12.755], [-9.47, 2.378, 12.919], [-9.512, 5.776, 13.186], [-0.338, 4.522, 13.465], [-7.748, 3.682, 14.787], [-10.961, 3.783, 14.821], [-1.74, 2.719, 15.038], [-4.621, 2.688, 15.249], [-3.023, 5.854, 15.293], [-9.436, 0.872, 15.998], [-12.936, 4.938, 16.81], [-6.183, 5.016, 16.978], [-12.668, 1.908, 16.882], [-6.455, 1.965, 17.23], [-3.047, 3.418, 18.123], [-9.544, 3.43, 17.984], [-11.189, 0.346, 19.011], [-4.625, 0.358, 19.092], [-1.442, 0.355, 18.931], [-7.916, 0.323, 19.177], [-12.842, 3.428, 20.12], [-6.273, 3.468, 20.337], [-9.604, 4.966, 21.221], [-3.074, 4.996, 21.318], [-9.587, 1.903, 21.223], [-3.102, 1.881, 21.321], [-12.846, 0.368, 22.092], [-6.307, 0.398, 22.367]]}, "structure_relaxed_in_r2scan": {"lattice_angstrom": [[0.0, 6.152, 0.0], [-13.075, 0.0, 0.0], [5.433, -1.493, 39.637]], "species": ["Mg", "Mg", "Mg", "Mg", "La", "La", "Ga", "Mg", "Mg", "Sb", "Mg", "La", "Mg", "Sb", "Sb", "La", "La", "Al", "Sb", "Sb", "Al", "Sb", "Al", "Sb", "Ga", "Sb", "Sb", "Ga", "Ga", "Sb", "Al", "Sb", "Al", "Sb", "Al", "Ga", "Sb", "Ga", "Sb", "Ga", "Sb", "Sb", "Al", "Sb", "Al", "Sb", "Al", "Ga", "Sb", "Ga", "Sb", "Ga", "Sb", "Sb", "Al", "Sb", "Al", "Sb", "Al", "Ga", "Sb", "Ga", "Sb", "Ga", "Sb", "Al", "Sb", "Al", "Al", "Sb", "Sb", "Sb", "Ga", "Sb", "Ga", "Sb", "Ga", "La", "La", "Al", "La", "Sb", "Al", "La", "Al", "Sb", "Sb", "Mg", "Mg", "Mg", "Mg", "La", "La", "Mg", "Mg", "Mg", "Mg", "La", "La", "Mg", "Mg", "Mg", "Mg", "La", "La", "Mg", "Mg", "Mg", "Mg", "La", "La"], "cartesian_positions_angstrom": [[-6.646, 4.867, -16.409], [-0.385, 4.904, -16.045], [-3.559, 4.803, -16.112], [-10.222, 4.883, -15.824], [-1.83, 1.854, -14.946], [-8.477, 1.852, -14.753], [-12.192, 3.303, -14.007], [-5.105, 0.374, -14.307], [-11.998, 0.407, -14.021], [-7.722, 4.944, -13.842], [-5.313, 3.291, -13.558], [-2.047, 4.802, -12.609], [-10.24, 4.73, -12.401], [-3.294, 1.668, -12.016], [-10.176, 1.687, -12.015], [-6.519, 0.39, -11.284], [-0.138, 1.463, -11.008], [-6.485, 3.212, -10.093], [-13.048, 4.578, -9.93], [-4.336, 4.825, -9.781], [-2.444, 3.091, -9.755], [-8.716, 4.743, -9.752], [-10.718, 3.08, -9.724], [-6.539, 1.658, -7.734], [-0.003, 6.048, -7.661], [-2.153, 1.51, -7.628], [-10.932, 1.5, -7.606], [-4.397, 0.077, -7.57], [-8.685, 0.071, -7.576], [-8.716, 4.62, -5.448], [-10.896, 3.076, -5.448], [-4.358, 4.62, -5.448], [-6.537, 3.076, -5.448], [0.0, 4.62, -5.448], [-2.179, 3.076, -5.448], [-8.716, 0.0, -3.269], [-10.896, 1.532, -3.269], [-4.358, 0.0, -3.269], [-6.537, 1.532, -3.269], [0.0, 0.0, -3.269], [-2.179, 1.532, -3.269], [-8.716, 4.62, -1.09], [-10.896, 3.076, -1.09], [-4.358, 4.62, -1.09], [-6.537, 3.076, -1.09], [0.0, 4.62, -1.09], [-2.179, 3.076, -1.09], [-8.716, 0.0, 1.09], [-10.896, 1.532, 1.09], [-4.358, 0.0, 1.09], [-6.537, 1.532, 1.09], [0.0, 0.0, 1.09], [-2.179, 1.532, 1.09], [-8.716, 4.62, 3.269], [-10.896, 3.076, 3.269], [-4.358, 4.62, 3.269], [-6.537, 3.076, 3.269], [0.0, 4.62, 3.269], [-2.179, 3.076, 3.269], [-8.716, 0.0, 5.448], [-10.896, 1.532, 5.448], [-4.358, 0.0, 5.448], [-6.537, 1.532, 5.448], [0.0, 0.0, 5.448], [-2.179, 1.532, 5.448], [-6.494, 3.209, 7.499], [-8.746, 4.601, 7.554], [-2.251, 3.15, 7.591], [-10.88, 2.955, 7.652], [0.003, 4.607, 7.65], [-4.36, 4.817, 7.787], [-6.765, 1.814, 9.72], [0.004, 0.137, 9.768], [-10.681, 1.371, 9.854], [-8.308, 5.789, 9.909], [-2.044, 1.825, 9.92], [-4.535, 0.433, 10.147], [-11.066, 4.346, 10.863], [-2.436, 4.81, 11.095], [-7.705, 3.776, 11.52], [-12.684, 1.344, 12.685], [-5.067, 3.848, 12.734], [-3.265, 1.625, 12.85], [-6.402, 0.707, 12.753], [-9.455, 2.386, 12.933], [-9.484, 5.745, 13.214], [-0.34, 4.515, 13.521], [-7.712, 3.676, 14.795], [-10.941, 3.799, 14.841], [-1.711, 2.657, 15.121], [-4.67, 2.637, 15.25], [-3.103, 5.758, 15.221], [-9.403, 0.908, 16.034], [-12.969, 4.984, 16.756], [-6.209, 4.969, 17.07], [-12.64, 1.91, 16.958], [-6.434, 1.937, 17.289], [-3.054, 3.439, 18.225], [-9.553, 3.496, 18.097], [-11.19, 0.344, 19.083], [-4.643, 0.349, 19.231], [-1.428, 0.35, 19.029], [-7.923, 0.312, 19.266], [-12.814, 3.387, 20.262], [-6.268, 3.405, 20.464], [-9.591, 4.948, 21.337], [-3.07, 4.988, 21.424], [-9.584, 1.87, 21.338], [-3.099, 1.855, 21.427], [-12.833, 0.331, 22.121], [-6.313, 0.375, 22.491]]}}], "notes_on_the_results": {"notes": ["in cell 1 the two interfaces together are rich in the semiconductor's anions, as the search could choose among a face's endings and add atoms; a real contact with fewer to draw on could have another barrier", "at electron barriers under 0.15 eV the Fermi level is inside r²SCAN's own conduction band, whose electrons may hold the barrier up", "in all of its cells the two crystals have mixed, so the interface isn't abrupt: the barrier there is that of the mixed layer found, and not of the contact's own crystal and face, and the interface energy includes the heat of that reaction, as far as this thin cell and short search let it go", "the search could add or remove atoms at the chemical potentials given, as if from a reservoir, and the interface energy includes what that gained; had the two crystals been their only source, with pure elements left over or the alloy's proportions shifted, the same cells would give −0.74 J/m², or less if those elements reacted in turn"]}, "run_times": ["structure search with the learned potential PET-MAD, 2 runs (74 to 111 atoms): 515 to 866 s each on 16 vCPUs (AMD EPYC, Intel Xeon).", "r²SCAN relaxation in our DFT code, 2 runs (74 to 111 atoms): 60 to 149 s each on 16 vCPUs (AMD EPYC).", "r²SCAN single point in our DFT code (74 atoms): 192 s on 16 vCPUs (AMD EPYC).", "r²SCAN single point in our DFT code (111 atoms): 182 s on 16 vCPUs (Intel Xeon)."]}